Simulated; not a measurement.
{"material": "amorphous SiO₂/largely crystalline HfO₂ with an oxide layer of 75% Dy and 25% Zr", "family": "dipole layers between amorphous silica and largely crystalline hafnia", "design": {"dopant": "Dy", "codopant": "Zr", "share": 25}, "added_cations_1e14_per_cm2": {"Dy": 5.44, "Zr": 1.81}, "method": "Learned potentials made this structure. NEP89 quenched the two films, and PET-MAD relaxed them, and then, with every mass set to 25 u, melted the middle of the stack at 5000 K, held it at 3200 K for 4.5 ps, cooled it to 1400 K in 9 ps and then to 100 K, and relaxed it. r²SCAN in our DFT code at 500 eV (PAW, Γ point, dipole correction) then relaxed it for up to 12 steps, towards 0.12 eV/Å. Atoms tagged 0 stayed where the potentials put them, and those tagged 2 moved as one body. The undoped stacks' and crystalline oxides' values were calculated beforehand in our DFT code, with the same PAW files. A threshold shift is the vacuum step of a blank, which is the same stack with a layer of HfO₂, less this stack's. The learned potential is poor for open 4f shells, so it melted Y in place of Dy, and only the DFT relaxation tells the two apart. There Dy is trivalent, with its 4f electrons held in the core, so their levels are left out of the gap.", "check_against_measurements": "This method missed its check: for six elements, differences between mean shifts were 0.32 V off, where 0.25 was allowed and predicting no change gives 0.44. That supports a large change's direction, and not its size. The other quantities are unchecked. Measured with Dy alone, in other stacks: about −0.25 V from a 1 nm cap, of which an unknown share reached the interface (Van Elshocht et al., Journal of Vacuum Science and Technology B 27, 209, 2009). No measured shift was compared for Zr.", "limits": "There is no silicon channel, gate metal or fixed charge, and the layer was put at the interface by hand. The potentials have no explicit long-range electrostatics. PET-MAD's energies favour large dipoles more than r²SCAN's do, so it probably exaggerates differences between layers. The slab's free faces can set its gap. The melt's height is fixed by an assumed volume for each oxide, which the added thickness mostly repeats.", "note": "This is one small glass. Its step scatters from glass to glass by 0.6 to 1.2 V, depending on the layer, so only the mean of many is a prediction. A state's shares are as our DFT code divides it among the atoms, and another division would give other shares.", "caution": "Some of these results are doubtful; see the notes after them.", "zero_of_the_shifts": "The blank only adds HfO₂ to HfO₂, which should shift nothing, yet its vacuum step lies 0.26 ± 0.05 V from that of the stack with no layer, for an unknown cause. So the zero of these shifts is unsure by about that much, and those from the blank were mostly more negative than the measured ones.", "threshold_shift_of_all_cells_V": {"mean": -0.361, "standard_error": 0.074, "cells": 127, "mean_from_the_stack_with_no_layer": -0.1}, "r2SCAN": {"vacuum_step_hafnia_less_silica_eV": -1.874, "slab_gap_eV": 3.691, "highest_filled_state_shares": {"O": 0.95, "Si": 0.03, "Hf": 0.0, "Zr": 0.0, "Dy": 0.01}, "lowest_empty_state_shares": {"O": 0.4, "Si": 0.0, "Hf": 0.59, "Zr": 0.0, "Dy": 0.0}, "threshold_shift_V": 0.247, "largest_force_left_eV_per_angstrom": 0.147, "dopants": {"Dy": {"effective_coordination_number": 5.26, "oxygen_bond_angstrom": 2.272, "share_of_its_oxygens_on_Si": 0.56, "share_of_its_oxygens_on_Hf": 0.56}, "Zr": {"effective_coordination_number": 4.72, "oxygen_bond_angstrom": 2.041, "share_of_its_oxygens_on_Si": 0.36, "share_of_its_oxygens_on_Hf": 0.64}}, "Si_O_Si_bridges": 37, "oxygens_on_one_Si": 21, "O_O_bonds": 0}, "structure_from_the_learned_potentials": {"cell_angstrom": [10.5, 10.5, 29.0], "elements": "O O O Si O Si Si Si O O O O O O Si O Si Si O O O O O O Si O Si O O Si Si Si O Si O O O Si Si O O O O O O O O Si O O O Si O Si O O O O O O Si O Si O Si O Si O Si O Si O O O O O O O Hf O O O O O O Hf Hf Hf O Hf O Hf O O Hf O O O O O O O O O O Hf O O Hf O O O O Hf O Hf Hf O O O O Hf O Hf O O Hf O O O Hf Hf O O Hf Hf Hf Hf O Hf Hf O O Hf Zr O O O Zr Dy Dy Dy O O Dy O O Dy O O O Dy O O O", "tags": "101000111111111001111000110001010101111100111011101011100000001001110000112112112122122211111222121211211222112211112222212112211111212222212221111111111111111111111", "positions_angstrom": [[4.752, 8.075, 11.011], [4.009, 0.845, 5.606], [5.136, 5.835, 14.684], [4.506, 9.771, 5.721], [3.148, 3.468, 6.074], [2.521, 4.906, 6.67], [3.145, 4.911, 9.615], [9.248, 2.954, 9.113], [5.106, 10.16, 12.349], [9.699, 6.289, 10.924], [1.702, 1.19, 11.439], [10.068, 10.305, 12.848], [1.725, 5.519, 10.035], [8.0, 7.998, 12.311], [7.006, 2.892, 17.111], [4.399, 2.02, 7.966], [7.486, 9.611, 5.913], [4.289, 1.878, 9.59], [6.574, 3.301, 12.494], [3.814, 3.76, 15.461], [7.757, 1.008, 11.686], [7.993, 0.663, 5.772], [10.472, 0.589, 6.156], [8.596, 8.468, 5.498], [4.887, 9.792, 10.837], [6.999, 6.478, 10.577], [9.773, 7.464, 6.054], [3.448, 8.718, 5.01], [9.188, 4.302, 8.184], [3.862, 5.423, 15.585], [3.411, 1.947, 6.669], [8.4, 7.324, 10.937], [0.634, 7.739, 5.165], [1.402, 2.667, 10.907], [2.069, 1.305, 7.327], [5.669, 2.251, 10.296], [1.387, 6.776, 12.34], [8.631, 0.591, 13.013], [0.82, 6.653, 10.872], [8.13, 3.105, 10.248], [2.666, 6.396, 5.962], [0.243, 10.16, 8.552], [8.855, 8.46, 9.801], [3.832, 0.402, 10.114], [9.07, 2.02, 13.682], [9.349, 5.873, 5.982], [6.002, 9.821, 9.645], [3.76, 9.582, 15.758], [0.926, 8.015, 9.953], [8.902, 1.745, 8.05], [3.038, 3.153, 9.991], [9.834, 4.478, 6.695], [4.48, 5.544, 10.285], [7.029, 2.421, 11.243], [0.249, 2.733, 9.756], [1.863, 9.152, 6.85], [10.144, 7.732, 7.631], [6.03, 9.548, 5.14], [9.42, 3.087, 5.89], [0.948, 4.583, 6.844], [9.185, 1.55, 6.45], [3.348, 5.159, 8.028], [5.481, 6.844, 10.157], [7.209, 9.273, 7.476], [2.166, 7.961, 5.736], [6.103, 2.291, 18.358], [10.261, 8.635, 8.991], [1.289, 3.725, 12.058], [1.078, 0.036, 7.212], [4.611, 9.432, 7.319], [5.838, 8.989, 8.274], [5.655, 7.423, 8.662], [0.862, 2.296, 18.092], [2.991, 4.63, 19.615], [1.67, 4.345, 23.937], [5.803, 0.767, 20.308], [0.579, 4.31, 20.304], [4.109, 0.836, 23.987], [9.32, 2.671, 15.472], [5.834, 9.548, 18.13], [1.705, 2.599, 21.981], [8.42, 6.366, 17.99], [1.669, 0.845, 23.934], [6.922, 7.84, 23.938], [0.554, 9.631, 18.33], [5.546, 4.34, 22.464], [0.298, 4.342, 22.462], [8.215, 6.088, 23.562], [8.476, 2.811, 17.803], [7.414, 2.719, 20.0], [6.174, 4.256, 16.947], [1.587, 6.066, 19.771], [7.318, 7.662, 15.259], [4.112, 4.338, 23.988], [5.546, 0.838, 22.465], [9.359, 0.841, 23.99], [5.72, 8.092, 20.313], [1.707, 9.59, 21.98], [0.847, 0.882, 20.289], [9.362, 4.34, 23.988], [3.459, 10.151, 19.41], [8.219, 4.444, 15.251], [9.678, 2.593, 22.172], [2.956, 7.615, 19.697], [3.804, 5.719, 17.218], [8.213, 9.588, 23.563], [9.683, 9.593, 22.174], [4.43, 2.588, 22.174], [7.114, 9.638, 19.879], [5.7, 6.198, 18.679], [6.956, 6.091, 21.979], [9.681, 6.091, 22.168], [3.694, 0.551, 16.569], [4.71, 4.342, 18.49], [5.765, 4.18, 20.258], [8.605, 6.381, 15.906], [8.212, 2.59, 23.565], [4.431, 9.587, 22.172], [6.958, 9.585, 21.981], [6.921, 4.342, 23.935], [1.671, 7.839, 23.931], [4.657, 0.763, 18.429], [1.707, 6.087, 21.976], [9.66, 7.953, 18.514], [0.54, 3.585, 15.452], [4.432, 6.088, 22.172], [0.295, 0.844, 22.464], [8.434, 9.686, 18.286], [3.502, 2.492, 18.503], [8.345, 4.412, 20.094], [1.737, 9.458, 19.924], [1.802, 2.796, 19.787], [9.363, 7.838, 23.984], [0.796, 6.677, 18.031], [0.298, 7.839, 22.46], [5.55, 7.838, 22.465], [2.962, 6.087, 23.56], [2.961, 2.59, 23.563], [4.111, 7.837, 23.988], [7.342, 6.093, 19.84], [2.963, 9.587, 23.562], [6.955, 2.589, 21.982], [6.918, 0.839, 23.935], [4.56, 7.84, 18.552], [9.853, 0.878, 18.372], [3.405, 8.458, 16.929], [1.668, 1.395, 14.394], [10.298, 6.396, 14.899], [1.49, 0.084, 13.117], [6.232, 8.525, 13.418], [7.709, 9.682, 16.092], [1.28, 7.653, 15.98], [9.518, 0.818, 16.387], [8.478, 1.006, 19.961], [6.154, 3.893, 14.469], [8.294, 7.875, 20.091], [7.693, 10.213, 13.999], [1.037, 5.084, 13.705], [5.255, 9.416, 15.232], [6.988, 2.042, 15.76], [0.449, 7.82, 20.341], [2.252, 2.381, 16.191], [9.607, 8.234, 16.492], [2.495, 9.332, 14.704], [2.492, 6.073, 15.022]]}, "structure_after_r2SCAN": {"cell_angstrom": [10.5, 10.5, 29.0], "elements": "O O O Si O Si Si Si O O O O O O Si O Si Si O O O O O O Si O Si O O Si Si Si O Si O O O Si Si O O O O O O O O Si O O O Si O Si O O O O O O Si O Si O Si O Si O Si O Si O O O O O O O Hf O O O O O O Hf Hf Hf O Hf O Hf O O Hf O O O O O O O O O O Hf O O Hf O O O O Hf O Hf Hf O O O O Hf O Hf O O Hf O O O Hf Hf O O Hf Hf Hf Hf O Hf Hf O O Hf Zr O O O Zr Dy Dy Dy O O Dy O O Dy O O O Dy O O O", "tags": "101000111111111001111000110001010101111100111011101011100000001001110000112112112122122211111222121211211222112211112222212112211111212222212221111111111111111111111", "positions_angstrom": [[4.79, 8.122, 11.019], [4.009, 0.845, 5.606], [5.089, 6.352, 14.386], [4.506, 9.771, 5.721], [3.148, 3.468, 6.074], [2.521, 4.906, 6.67], [3.168, 4.963, 9.614], [9.235, 2.964, 9.105], [5.102, 10.244, 12.324], [9.765, 6.385, 11.062], [1.782, 1.414, 11.512], [10.052, 10.557, 12.821], [1.75, 5.593, 10.006], [7.954, 8.022, 12.392], [7.032, 3.597, 17.012], [4.399, 2.02, 7.966], [7.486, 9.611, 5.913], [4.244, 1.904, 9.585], [6.556, 3.51, 12.391], [3.906, 4.145, 15.041], [7.697, 1.143, 11.66], [7.993, 0.663, 5.772], [10.472, 0.589, 6.156], [8.596, 8.468, 5.498], [4.878, 9.834, 10.825], [7.037, 6.522, 10.594], [9.773, 7.464, 6.054], [3.448, 8.718, 5.01], [9.188, 4.302, 8.184], [3.824, 5.8, 15.251], [3.411, 1.947, 6.669], [8.415, 7.381, 11.013], [0.634, 7.739, 5.165], [1.384, 2.85, 10.934], [2.069, 1.305, 7.327], [5.611, 2.312, 10.292], [1.529, 7.022, 12.234], [8.604, 0.816, 12.978], [0.885, 6.763, 10.819], [8.084, 3.183, 10.19], [2.666, 6.396, 5.962], [0.243, 10.16, 8.552], [8.874, 8.483, 9.851], [3.796, 0.425, 10.107], [9.022, 2.294, 13.567], [9.349, 5.873, 5.982], [5.987, 9.856, 9.628], [3.778, 10.05, 15.741], [0.956, 8.056, 9.852], [8.902, 1.745, 8.05], [3.013, 3.23, 9.993], [9.834, 4.478, 6.695], [4.502, 5.584, 10.295], [6.977, 2.542, 11.191], [0.22, 2.784, 9.794], [1.863, 9.152, 6.85], [10.144, 7.732, 7.631], [6.03, 9.548, 5.14], [9.42, 3.087, 5.89], [0.948, 4.583, 6.844], [9.185, 1.55, 6.45], [3.348, 5.159, 8.028], [5.511, 6.882, 10.176], [7.209, 9.273, 7.476], [2.166, 7.961, 5.736], [6.036, 3.065, 18.236], [10.239, 8.656, 8.971], [1.225, 3.945, 12.047], [1.078, 0.036, 7.212], [4.611, 9.432, 7.319], [5.838, 8.989, 8.274], [5.655, 7.423, 8.662], [0.852, 2.941, 17.988], [2.983, 5.308, 19.475], [1.671, 5.066, 23.87], [5.795, 1.502, 20.213], [0.578, 5.004, 20.239], [4.11, 1.557, 23.92], [9.278, 3.094, 15.285], [5.905, 10.269, 18.067], [1.706, 3.32, 21.914], [8.407, 6.954, 18.0], [1.67, 1.566, 23.867], [6.923, 8.561, 23.871], [0.564, 10.291, 18.263], [5.548, 5.06, 22.397], [0.3, 5.063, 22.395], [8.216, 6.809, 23.495], [8.461, 3.428, 17.759], [7.374, 3.411, 19.908], [6.306, 5.022, 16.849], [1.611, 6.738, 19.741], [7.254, 8.05, 15.363], [4.113, 5.059, 23.921], [5.547, 1.558, 22.398], [9.361, 1.562, 23.923], [5.744, 8.808, 20.295], [1.708, 10.311, 21.913], [0.859, 1.581, 20.216], [9.364, 5.061, 23.921], [3.521, 10.716, 19.28], [8.258, 4.917, 15.048], [9.679, 3.314, 22.105], [2.931, 8.305, 19.718], [3.718, 5.949, 16.885], [8.214, 10.309, 23.496], [9.684, 10.314, 22.107], [4.431, 3.309, 22.108], [7.171, 10.346, 19.822], [5.521, 6.934, 18.579], [6.958, 6.812, 21.912], [9.682, 6.812, 22.102], [3.696, 1.05, 16.502], [4.704, 5.01, 18.339], [5.768, 4.926, 20.177], [8.584, 6.808, 15.93], [8.213, 3.311, 23.498], [4.433, 10.308, 22.105], [6.959, 10.306, 21.914], [6.922, 5.063, 23.868], [1.672, 8.56, 23.864], [4.667, 1.456, 18.336], [1.709, 6.808, 21.909], [9.664, 8.574, 18.459], [0.507, 4.004, 15.316], [4.433, 6.809, 22.105], [0.297, 1.565, 22.398], [8.48, 10.304, 18.246], [3.467, 3.117, 18.408], [8.299, 5.102, 20.05], [1.736, 10.148, 19.849], [1.768, 3.487, 19.667], [9.364, 8.559, 23.917], [0.82, 7.285, 17.994], [0.3, 8.56, 22.393], [5.551, 8.558, 22.398], [2.964, 6.808, 23.493], [2.963, 3.31, 23.496], [4.113, 8.558, 23.921], [7.245, 6.753, 19.749], [2.964, 10.308, 23.495], [6.956, 3.309, 21.915], [6.92, 1.56, 23.868], [4.54, 8.678, 18.632], [9.832, 1.524, 18.285], [3.418, 8.945, 16.926], [1.548, 1.71, 14.47], [10.268, 6.861, 14.897], [1.461, 0.385, 13.181], [6.164, 8.657, 13.485], [7.625, 10.113, 16.085], [1.313, 8.02, 15.919], [9.416, 1.367, 16.341], [8.459, 1.679, 19.895], [6.163, 4.357, 14.25], [8.256, 8.527, 20.021], [7.689, 10.454, 13.986], [0.822, 5.478, 13.578], [5.276, 9.849, 15.233], [6.957, 2.679, 15.7], [0.434, 8.533, 20.273], [2.273, 2.933, 16.049], [9.59, 8.736, 16.446], [2.532, 9.705, 14.691], [2.4, 6.418, 14.798]]}, "notes_on_the_results": {"known_limit": "Where our DFT code holds a lanthanide's 4f shell in the core, it uses pslibrary's PAW files with an added f projector. That projector was set by agreement with VASP, so a repeat in VASP isn't wholly independent. "}, "run_times": ["melt and quench of 2 cells with the learned potential PET-MAD, 64 runs (165 atoms): 3,005 to 5,240 s each on 4 vCPUs (AMD EPYC).", "r²SCAN relaxation in our DFT code, 128 runs (165 atoms): 149 to 958 s each on 16 vCPUs (AMD EPYC, Intel Xeon).", "HSE06 single point in our DFT code, 4 runs (165 atoms): 611 to 1,019 s each on 16 vCPUs (AMD EPYC, Intel Xeon)."]}